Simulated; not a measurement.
{"formula": "Gd3NCl6", "space_group": "P-1", "property": "refractive index and optical absorption", "method": {"name": "r²SCAN by independent particles, moved to HSE06's gap, without excitons, local fields, phonons or spin–orbit coupling", "program": "dft", "known_error": "We have no test on magnets, and in our tests on 54 other crystals with direct gaps over 1.2 eV, it missed the refractive index measured below the gap by 3% on average."}, "notes": ["In a magnet one shift for all transitions is crude, and those within an ion's own shell, which colour many such crystals, are missing. r²SCAN misplaces the f levels of Gd, so the transitions from or to them are unreliable.", "The onsets rest on HSE06's gap, which is too narrow in such halides, and leave out excitons, which lower a real edge and so take back part of that error. In our tests on five, that gap lay from 1.5 eV under the measured edge of absorption to 0.3 above it.", "Coordinates of k are in the reciprocal axes of the conventional cell.", "The remaining notes are on the crystal's structure and ground state.", "The gap of a halide in r²SCAN is typically 25 to 35% too narrow, by our tests.", "r²SCAN can choose the wrong magnetic order, or give one to a crystal that really has none."], "caution": "The crystal's structure or ground state is in some doubt; see the notes after the results.", "values": {"refractive_index_at_long_wavelengths": 1.9, "electronic_permittivity": 3.62, "refractive_index_at_589_nm": 1.94, "refractive_index_at_589_nm_by_polarisation": {"at 49° from c": 1.92, "at 55° from c": 1.94, "at 31° from a": 1.95}, "birefringence_at_long_wavelengths": 0.031, "birefringence_at_589_nm": 0.034, "abbe_number": 37, "onset_of_direct_absorption_at_1_per_μm_eV": 5.03, "onset_above_band_gap_eV": 0.1, "onset_of_direct_absorption_at_10_per_μm_eV": 5.18, "direct_absorption_at_589_nm_per_μm": 0, "efficiency_of_an_ideal_solar_cell_0.5_μm_thick_by_direct_absorption_percent": 0.0}, "structure": {"cell": {"a": 7.13, "b": 8.183, "c": 9.791, "alpha": 75.6, "beta": 70.98, "gamma": 65.33}, "sites": [["Gd", "2i", 0.2597, 0.0829, 0.1254], ["Gd", "2i", 0.2822, 0.0676, 0.7232], ["Gd", "2i", 0.4108, 0.4114, 0.8152], ["N", "2i", 0.408, 0.1308, 0.8789], ["Cl", "1a", 0, 0, 0], ["Cl", "1c", 0, 0.5, 0], ["Cl", "2i", 0.1653, 0.7618, 0.2886], ["Cl", "2i", 0.1764, 0.7795, 0.7042], ["Cl", "2i", 0.2859, 0.3938, 0.5916], ["Cl", "2i", 0.3017, 0.0818, 0.4096], ["Cl", "2i", 0.4685, 0.3217, 0.1044]], "relaxed_in": "r²SCAN", "starting_structure": "a calculated one from the Materials Project"}, "ground_state": {"method": "r²SCAN", "program": "dft", "energy_above_hull_meV_per_atom": 0, "magnetic_order": "antiferromagnetic", "kind_of_order_is_decided_in_this_method": false}, "notes_on_the_results": {"notes": ["Every transition is moved up by 1.59 eV, which makes the least direct gap 4.98 eV, as in HSE06. The band gap in HSE06 is 4.92 eV, and without phonons nothing is absorbed between the two.", "The transition across r²SCAN's least direct gap, at the zone-boundary point k = (0, 0, 0.5), is weak: its Kane energy 2|p|²/m is 0.04 eV, as a mean over polarisations. That is summed over the 4 transitions within about 0.03 eV of the lowest. The first transition at that point whose mean Kane energy is 1 eV or more lies 1.67 eV higher.", "The polarisations' onsets lie close together: their spread, from where one reaches 1 per μm to where all do, is 0.04 eV.", "Up to 12 eV, the mean ε₂, smoothed, has peaks of 1.3 at 5.6 eV and 5.3 at 10.0 eV.", "The remaining notes are on the crystal's structure and ground state.", "The magnetic order is undecided, since the lowest states are too close to rank with confidence."]}, "run_times": {"this_property": ["HSE06 single point with band energies (20 atoms, 12 k-points, bands at 7 k-points, spin-polarised): 2.4 min on 16 vCPUs (AMD EPYC).", "r²SCAN single point with independent-particle optics, 2 runs (20 atoms, 90 k-points, spin-polarised): 4.7 min (1 k-point for the optics, 112 empty bands) and 29 min (161 empty bands) on 16 vCPUs (AMD EPYC).", "Together these used 9.5 vCPU-hours."]}}